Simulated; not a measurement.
{"formula": "WOF4", "space_group": "P-1", "property": "a structure, formation energy and energy above competing phases from up to four learned potentials", "method": {"name": "a look by learned potentials, starting from the crystal as relaxed in r²SCAN+rVV10", "program": "UPET 0.3.1; MACE 0.3.16; ASE 3.30", "run_in": "the learned potential PET-MAD", "as_run": ["Learned potentials relaxed the crystal again, with its symmetry kept, so the structure and all values here come from their relaxations and not from DFT's. They give no moments and no gap. This is PET-MAD's structure."], "in_general": "Up to four learned potentials, and not DFT, relax the crystal, its elements and its likeliest competing phases: PET-MAD 1.6 and PET-OMATPES, which learned r²SCAN, and PET-OMat and MACE-MPA-0, which learned PBE. The first that suits it gives the values. None has dispersion or tells magnetic orders apart. For nine in ten dense, nonmagnetic crystals, volume was within 1% of r²SCAN's, and energy above competing phases within 25 meV per atom. ASE relaxes each structure, and our own scripts compare their energies. A gas is taken as a solid, with a fixed correction to r²SCAN's gas in the potentials that learned that functional.", "caveats": ["This crystal's bonds form no network in three dimensions. If its parts are held together only weakly, the volume can be far off, since the energy then changes little with the gaps between them and no potential has dispersion.", "The real crystal has rings of four W joined through F, with O and F mixed on outer sites. This is an ordered model of it, in P-1."]}, "notes": ["potential | learned from | space group | volume (Å³ per atom) | formation energy (eV per atom) | height above the lowest mixture (meV per atom) | height above the formula's lowest other listed structure (meV per atom)", "Fixed settings of the potentials' relaxations of a crystal and its competing phases, unless a run says otherwise: BFGS moves the atoms and the cell together, in steps of up to 0.15 Å, until the forces are under 0.003 eV/Å or ten energies in a row lie within 0.04 meV per atom. It stops after 300 steps, or fewer in a cell of over 20 atoms, and has then settled only if its energy moved by under 2 meV per atom in the last fifth of those steps."], "caution": "Some of these results are doubtful; see the notes after them.", "values": {"volume_in_a_learned_potential_at_its_own_relaxed_structure_in_Å³_per_atom": 14.7, "formation_energy_in_a_learned_potential_at_its_own_relaxed_structures_in_eV_per_atom": -2.767, "energy_above_competing_phases_in_a_learned_potential_at_its_own_relaxed_structures_in_meV_per_atom": 37}, "structure": {"cell": {"a": 4.915, "b": 8.484, "c": 8.504, "alpha": 112.67, "beta": 94.3, "gamma": 94.47}, "sites": [["W", "2i", 0.0206, 0.1965, 0.2748], ["W", "2i", 0.2715, 0.72, 0.2447], ["O", "2i", 0.1347, 0.1704, 0.0871], ["O", "2i", 0.3781, 0.5303, 0.2196], ["F", "2i", 0.0921, 0.3473, 0.8488], ["F", "2i", 0.116, 0.5957, 0.6694], ["F", "2i", 0.1287, 0.7762, 0.4632], ["F", "2i", 0.1156, 0.9858, 0.2907], ["F", "2i", 0.3313, 0.303, 0.4267], ["F", "2i", 0.3322, 0.9144, 0.7938], ["F", "2i", 0.3569, 0.7406, 0.0469], ["F", "2i", 0.4251, 0.1291, 0.6322]], "relaxed_in": "r²SCAN+rVV10", "starting_structure": "a guess, made by exchanging O and F in an entry of the Crystallography Open Database"}, "notes_on_the_results": {"notes": ["Learned potentials relaxed the crystal again, with its symmetry kept, so the structure and all values here come from their relaxations and not from DFT's. They give no moments and no gap. This is PET-MAD's structure.", "Relaxed WOF₄: space group P-1, 24 atoms in the primitive cell, 14.70 Å³ per atom, 5.19 g/cm³", "{\"group\": \"P-1\", \"cell\": {\"a\": 5.069, \"b\": 8.699, \"c\": 8.738, \"alpha\": 112.55, \"beta\": 94.07, \"gamma\": 94.25}, \"sites\": [[\"W\", \"2i\", 0.0206, 0.1919, 0.277], [\"W\", \"2i\", 0.2622, 0.7233, 0.2497], [\"O\", \"2i\", 0.1304, 0.1678, 0.094], [\"O\", \"2i\", 0.3642, 0.5376, 0.2244], [\"F\", \"2i\", 0.0903, 0.3377, 0.8396], [\"F\", \"2i\", 0.1128, 0.605, 0.6654], [\"F\", \"2i\", 0.1273, 0.7815, 0.4631], [\"F\", \"2i\", 0.1118, 0.9873, 0.2942], [\"F\", \"2i\", 0.32, 0.2948, 0.4251], [\"F\", \"2i\", 0.3226, 0.9131, 0.7868], [\"F\", \"2i\", 0.3447, 0.7445, 0.0571], [\"F\", \"2i\", 0.4422, 0.1304, 0.6347]]}", "Neighbours: W1 and W2 have 1 O at 1.67 Å and 5 F (4 at 1.83 to 1.93 and 1 at 2.37 Å) [WOF₅ octahedron, uneven bonds, angles 77 to 102°]. O1 and O2 have 1 W at 1.67 Å. F1, F2, F5, F6, F7 and F8 have 1 W at 1.83 to 1.85 Å. F3 and F4 have 2 W (1 at 1.93 and 1 at 2.37 Å) (166 to 170° apart).", "The strongest bonds, judged by their lengths, form separate W₄O₄F₁₆ groups, and the shortest contact between those is F–F at 2.71 Å.", "PET-MAD | r²SCAN | P-1 | 14.70 | −2.767 | 14 | 37", "PET-OMATPES | r²SCAN | P-1 | 14.15 | −2.703 | 10 | 28", "PET-OMat | PBE | P-1 | 17.72 | not given | not given | 50", "MACE-MPA-0 | PBE | P-1 | 18.24 | not given | not given | 29", "Each potential's energies are on its own scale. It relaxed the elements too, and the listed phases that were likeliest to compete: 7 compounds of other formulas and 3 other structures of this formula. In PET-MAD the energy above these competing phases is 37 meV per atom, which is the height above the lowest other listed structure.", "PET-OMat and MACE-MPA-0 learned the oxides and fluorides of W with a Hubbard U and the metal without, so those energies can't be compared. Given the above, the following numbers count as no result, and can be far off. PET-OMat gave a formation energy of −1.493 eV per atom and a height of 47 meV per atom above the lowest mixture. MACE-MPA-0 gave a formation energy of −1.476 eV per atom and a height of 34 meV per atom above the lowest mixture.", "In each potential, the lowest mixture is 58% WF₆ (from the Materials Project, space group Pnma) and 42% WO₂F₂ (from the Materials Project, space group Cmcm), by atoms. In PET-MAD, PET-OMATPES and PET-OMat, the formula's lowest other listed structure is WOF₄ (from the Materials Project, space group I4). In MACE-MPA-0, it is WOF₄ (from the Materials Project, space group C2/m).", "The two that learned r²SCAN differ by 4% in volume, so the structure above is doubtful, and the other's may be the nearer to r²SCAN's own. In PET-OMat and MACE-MPA-0, which learned PBE, the volume is at least 20% larger than in PET-MAD and PET-OMATPES, which learned r²SCAN, where about 2% is usual. This crystal's bonds form no network in three dimensions. If its parts are held together only weakly, the volume can be far off, since the energy then changes little with the gaps between them and no potential has dispersion.", "Relaxing the crystal took 33 steps in PET-MAD, 42 steps in PET-OMATPES (from PET-MAD's result), 86 steps in PET-OMat and 125 steps in MACE-MPA-0."], "on_the_method": {"caveats": ["The two that learned r²SCAN differ by 4% in volume, so the structure above is doubtful, and the other's may be the nearer to r²SCAN's own."]}}, "run_times": {"this_calculation": ["The learned potentials MACE-MPA-0, PET-MAD, PET-OMat and PET-OMATPES, relaxation in each, 15 runs: from 26 s (1 atom) to 2.8 min (62 atoms) on 4 vCPUs (AMD EPYC), summing to 23 min."]}}